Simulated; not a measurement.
{"formula": "Al2SiS", "space_group": "I-42d", "property": "Pockels effect", "method": {"name": "r²SCAN perturbation theory for χ⁽²⁾, the Raman tensors, the Born charges and the vibrations at Γ, in a clamped cell at 0 K and at low optical frequency", "program": "The DFT code, with our own scripts for combining those by Veithen, Gonze and Ghosez's formula", "known_error": "In our tests on three crystals whose gaps in r²SCAN are under 1.5 eV, CdSe's r was 0.9 times the measured one, GaAs's 1.4 times, and CuCl's had the wrong sign."}, "notes": ["r is in Voigt's notation, with x, y and z along a, b and c. Symmetry gives the entries that aren't listed, and all change sign in the inverted crystal.", "Each largest value is over all polarisations of the light and directions of the field. The field's sense, which isn't given, is the one that makes r positive, and its parts' signs follow that.", "A field E changes the refractive index n by −n³rE/2.", "The remaining notes are on the crystal's structure and ground state.", "The gap in r²SCAN is typically 20 to 30% too narrow, by our tests."], "values": {"largest_r_pm_per_V": 1.82, "largest_n3r_pm_per_V": 46.0, "largest_n3r_over_the_permittivity_along_the_field_pm_per_V": 3.84, "of_the_largest_r": {"light_polarised": "at θ = 67° from z and φ = 45° from x", "field": "at θ = 33° from z and φ = 45° from x", "electrons_part_pm_per_V": 1.82, "ions_part_pm_per_V": 0.0, "clamped_permittivity_along_the_field": 12.1, "vibrations_that_give_most": [{"frequency_cm-1": 295, "part_pm_per_V": 0.22, "kinetic_energy": "55% on S and 44% on Al"}, {"frequency_cm-1": 477, "part_pm_per_V": -0.15, "kinetic_energy": "52% on Al and 47% on Si"}, {"frequency_cm-1": 312, "part_pm_per_V": 0.11, "kinetic_energy": "65% on S and 31% on Al"}]}, "r_pm_per_V": {"r63": 1.79, "r41": 1.39}, "electrons_parts_pm_per_V": {"r63": 1.69, "r41": 1.59}, "ions_parts_pm_per_V": {"r63": 0.1, "r41": -0.2}, "refractive_indices_for_light_polarised": {"across c": 2.917, "along c": 3.012}}, "structure": {"cell": {"a": 5.545, "c": 11.265}, "sites": [["Al", "8d", 0.2469, 0.25, 0.125], ["Si", "4a", 0, 0, 0], ["S", "4b", 0, 0, 0.5]], "relaxed_in": "r²SCAN", "starting_structure": "a calculated one from the Alexandria database"}, "ground_state": {"method": "r²SCAN", "program": "dft", "energy_above_hull_meV_per_atom": 77, "magnetic_order": "none"}, "notes_on_the_results": {"notes": ["The electrons' response keeps r²SCAN's own gap, which is about 1.5 eV on its k-mesh, though a mesh can miss the band edges. The cell is clamped, as above its acoustic resonances, so the part that a piezoelectric strain adds is left out.", "The product n³r is largest for about the same light and field as r.", "The ratio of n³r to the clamped permittivity along the field is largest for about the same light and field as n³r. That permittivity is 11.9."]}, "run_times": {"this_property": ["r²SCAN DFPT Raman tensors and χ⁽²⁾ with their ground state (8 atoms, 4×4×4 k-mesh, 8×8×8 k-mesh for the density and further k-points of its own for the field's response): 75 s on 16 vCPUs (AMD EPYC).", "r²SCAN DFPT Γ-point phonons, permittivity and Born charges with their ground state (8 atoms, 5×5×5 k-mesh, further k-points of its own for the field's response): 18 s on 16 vCPUs (AMD EPYC).", "Together these used 25 vCPU-minutes."]}}